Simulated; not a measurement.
{"formula": "GaAlCl4", "space_group": "Pnna", "property": "dielectric response", "method": {"name": "r²SCAN perturbation theory for the field, and r²SCAN+rVV10 finite displacements for the vibrations, at 0 K", "program": "dft", "known_error": "In our tests against measurements, in r²SCAN, electronic permittivities of main-group and closed-shell compounds were typically 4% too high (65 crystals), and static ones under 20 were 4% off (85, mostly measured at room temperature)."}, "notes": ["The indices and the reflectance, at normal incidence, hold well below the gap and above the vibrations, and the polarisability is by Clausius and Mossotti's relation. A single permittivity is a mean over directions, and the single index and the reflectance follow from the mean electronic permittivity. The principal indices are listed lowest first, and the birefringence is their spread.", "Tensors have x along a and y in the plane of a and b, and a Born tensor is that of the atom at its site's listed position, with a row for each direction of the field. An element's sites are numbered in the structure's order.", "The listed frequencies are harmonic, at Γ and transverse, with each degenerate set given once. Stability away from Γ wasn't calculated.", "The remaining notes are on the crystal's structure and ground state.", "The gap of a halide in r²SCAN+rVV10 is typically 25 to 35% too narrow, by our tests."], "structure": {"cell": {"a": 7.114, "b": 9.401, "c": 9.388}, "sites": [["Ga", "4d", 0.1673, 0.25, 0.25], ["Al", "4c", 0.25, 0, 0.6826], ["Cl", "8e", 0.0093, 0.0443, 0.8138], ["Cl", "8e", 0.1685, 0.6786, 0.9466]], "relaxed_in": "r²SCAN+rVV10", "starting_structure": "a calculated one from the Materials Project"}, "values": {"static_permittivity": 16.5, "electronic_permittivity": 3.25, "ionic_permittivity": 13.3, "refractive_index": 1.8, "principal_refractive_indices": [1.774, 1.795, 1.837], "birefringence": 0.063, "reflectance_below_the_gap": 0.082, "electronic_polarisability_Å3_per_formula_unit": 16.1, "static_permittivity_tensor": [[16.6, 0, 0], [0, 19.0, 0], [0, 0, 14.0]], "electronic_permittivity_tensor": [[3.37, 0, 0], [0, 3.22, 0], [0, 0, 3.15]], "born_charges_e": [{"site": "Ga", "mean": 2.04, "tensor": [[2.26, 0, 0], [0, 2.03, -0.17], [0, -0.33, 1.84]]}, {"site": "Al", "mean": 2.56, "tensor": [[2.92, 0.2, 0], [0.3, 2.53, 0], [0, 0, 2.22]]}, {"site": "Cl1", "mean": -1.15, "tensor": [[-1.58, 0.15, 0.4], [0.09, -1.17, -0.15], [0.34, -0.15, -0.71]]}, {"site": "Cl2", "mean": -1.15, "tensor": [[-1.01, 0.27, -0.28], [0.26, -1.11, -0.38], [-0.25, -0.34, -1.32]]}], "infrared_active_frequencies_cm-1": [39, 46, 56, 57, 61, 67, 68, 73, 74, 80, 94, 96, 118, 136, 152, 165, 170, 185, 190, 345, 462, 475, 476, 492, 509], "permittivity_that_each_adds": [3.74, 3.29, 2.97, 0.02, 1.01, 0.34, 0.0, 0.14, 0.77, 0.04, 0.03, 0.03, 0.03, 0.05, 0.09, 0.04, 0.11, 0.07, 0.06, 0.0, 0.09, 0.12, 0.16, 0.06, 0.03], "other_optical_frequencies_cm-1": [21, 30, 38, 39, 41, 56, 58, 58, 59, 64, 66, 73, 74, 75, 78, 82, 86, 87, 90, 92, 108, 115, 123, 126, 139, 141, 160, 163, 174, 175, 176, 177, 185, 200, 343, 344, 346, 463, 467, 475, 477, 491, 495, 503], "highest_polar_longitudinal_frequency_cm-1": 530}, "ground_state": {"method": "r²SCAN+rVV10", "program": "dft", "energy_above_hull_meV_per_atom": 30, "magnetic_order": "none"}, "notes_on_the_results": {"notes": ["Of the 13.3 that the ions add to the mean permittivity, 3.74 comes from the vibration at 39 cm⁻¹ (kinetic energy 49% Ga and 45% Cl), 3.29 from that at 46 cm⁻¹ (75% Ga and 22% Cl) and 2.97 from that at 56 cm⁻¹ (52% Ga and 45% Cl). The polar vibrations' mean frequency, weighted by what each adds and taken over inverse squares, is 49 cm⁻¹.", "The lowest optical vibration's kinetic energy is 57% Cl and 33% Ga, and the highest one's 68% Al and 32% Cl.", "The structure's symmetry forbids piezoelectricity.", "The remaining notes are on the crystal's structure and ground state.", "The crystal's relaxation began in space group P2_1/c with 24 atoms in the primitive cell, and ended within 0.03 Å of the higher symmetry of space group Pnna."]}, "run_times": {"this_property": ["r²SCAN+rVV10 finite-difference Γ-point phonons with their ground state (24 atoms, 16 k-points): 2.3 min on 16 vCPUs (AMD EPYC).", "r²SCAN DFPT permittivity and Born charges with their ground state (24 atoms, 16 k-points, further k-points of its own for the field's response): 21 s on 16 vCPUs (AMD EPYC).", "Together these used 42 vCPU-minutes."]}}